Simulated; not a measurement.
{"formula": "Ba2Ir2GeSi", "space_group": "P4mm", "property": "Mössbauer parameters", "of": {"nucleus": "193Ir"}, "method": {"name": "r²SCAN+rVV10", "program": "our DFT code", "known_error": "In our tests its isomer shifts missed 7 measured ones by 0.12 mm/s on average, of a range of 2.5, but none was in an alloy."}, "notes": ["The parameters are for atoms at rest. They are calculated with harder PAW data than usual. Velocities are for the γ ray of 73 keV. The splitting has the sign of eQVzz, for the ground level's tabulated quadrupole moment Q of +751 mb (Stone, IAEA, INDC(NDS)-0833, 2021).", "The hyperfine field rests on the calculated magnetic order, leaves out its orbital and dipolar parts, which can be as large, and isn't given as a value. It has hardly been tested at this nucleus, and may be several times off.", "The isomer shift is against Ir metal, from the density at the nucleus by a straight line that is fitted to the measured shifts of 7 sites. So few sites make the known error itself unsure, and five of them are complex ions, which we calculated in salts of our own choice. We have compared this nucleus's splitting with measurement in only one oxide, where they agreed.", "Spin–orbit coupling is left out, which can move the gradients at and beside Ir. In our tests it moved some heavy elements' by next to nothing, and Bi's in Bi₂Se₃ by over half.", "In our repeats, our DFT code's and VASP's largest splittings of this nucleus differed by over a quarter in 8 of 34 crystals."], "caution": "Some of these results are doubtful; see the notes after them.", "structure": {"cell": {"a": 4.148, "c": 9.727}, "sites": [["Ba", "1a", 0, 0, 0], ["Ba", "1b", 0.5, 0.5, 0.4129], ["Ir", "2c", 0.5, 0, 0.7097], ["Ge", "1a", 0, 0, 0.5712], ["Si", "1b", 0.5, 0.5, 0.8287]], "relaxed_in": "r²SCAN+rVV10", "starting_structure": "a calculated one from the Open Quantum Materials Database"}, "values": {"sites": {"Ir": {"isomer_shift_mm_per_s": -0.21, "contact_hyperfine_field_T": null}}}, "ground_state": {"method": "r²SCAN+rVV10", "program": "our DFT code", "energy_above_hull_meV_per_atom": 5, "magnetic_order": "ferromagnetic", "kind_of_order_is_decided_in_this_method": false}, "notes_on_the_results": {"notes": ["The run for the nuclei lost most of the crystal's weak moments, so its values aren't those of the magnetic state.", "At Ir the calculation gives a contact hyperfine field of zero.", "By Löwdin's projections, Ir's d orbitals hold 8.09 electrons, and dxy + dx²−y² − (dxz + dyz)/2 − dz² is −0.21, with z along the axis of Vzz. These counts move charge from anions to cations, so they compare only between sites with like neighbours, and to about 0.03 electron. A positive imbalance makes Vzz more positive, but uneven p orbitals, which aren't counted, often outweigh it.", "The remaining notes are on the crystal's structure and ground state.", "The magnetic order is undecided, since a rougher run with opposed spins, which are slight within the atomic spheres, ended near or below parallel spins and wasn't followed up. DFT often gives a metal weak moments that the real one lacks, so this one's may not be real.", "The moments vanish in a run with spin–orbit coupling, so the magnetic order that is given may exist only without it."]}, "run_times": {"this_property": ["Our DFT code, r²SCAN+rVV10 single point with electric field gradients, 2 runs (6 atoms, spin-polarised, 800 eV cutoff): 4.6 min (1,152 k-points) and 11 min (2,352 k-points) on 16 vCPUs (AMD EPYC).", "Our DFT code, r²SCAN+rVV10 single point, 2 runs (6 atoms, 576 k-points, spin-polarised): 2.1 to 2.5 min each on 4 vCPUs (AMD EPYC).", "Together these used 4.5 vCPU-hours."]}}